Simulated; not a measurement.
{"formula": "RbTmMgTe3", "space_group": "Cmcm", "property": "refractive index and optical absorption", "method": {"name": "r²SCAN+rVV10 by independent particles, moved to HSE06's gap, without excitons, local fields, phonons or spin–orbit coupling", "program": "our DFT code", "known_error": "We have no test with 4f electrons held in the core, and in our tests on 54 other crystals with direct gaps over 1.2 eV, it missed the refractive index measured below the gap by 3% on average."}, "notes": ["If p, d or f levels of Te form a band edge, spin–orbit coupling mixes them, which can brighten a weak or forbidden transition, though not one that parity forbids, and can shrink the spread between polarisations. The 4f electrons of Tm are held in the core, so every transition from or to them is missing, and the real crystal can absorb light below these onsets.", "The onsets share the error of HSE06's gap. In our tests on six semiconductors with 4f electrons in the core, HSE06's gap was narrower than the measured one, mostly an edge of absorption, by 0.35 eV on average and by up to 0.6.", "Coordinates of k are in the reciprocal axes of the conventional cell.", "The remaining notes are on the crystal's structure and ground state.", "Tm is calculated as trivalent, with its 4f electrons held in the core, so their moment and levels are left out. Its PAW file is pslibrary's, regenerated with an added f projector that was set by agreement with VASP.", "Tm's empty 4f level may really lie below the conduction band, and narrow the gap.", "The gap in r²SCAN+rVV10 is usually too narrow, unless a real 4f level lies inside it.", "With spin–orbit coupling a gap in r²SCAN+rVV10 is usually too narrow, so it needn't be nearer the real one than the gap without.", "The ground state's values with spin–orbit coupling are our DFT code's without it, plus the changes that VASP finds in r²SCAN, since our DFT code can't add it with our PAW files that hold 4f electrons in the core."], "caution": "Some of these results are doubtful; see the notes after them.", "values": {"refractive_index_at_long_wavelengths": 2.43, "electronic_permittivity": 5.92, "refractive_index_at_589_nm": 2.66, "refractive_index_at_589_nm_by_polarisation": {"along a": 2.77, "along b": 2.52, "along c": 2.69}, "birefringence_at_long_wavelengths": 0.131, "birefringence_at_589_nm": 0.244, "abbe_number": null, "onset_of_direct_absorption_at_1_per_μm_eV": 2.54, "onset_above_band_gap_eV": 0.15, "onset_of_direct_absorption_at_10_per_μm_eV": 3.15, "direct_absorption_at_589_nm_per_μm": 0, "efficiency_of_an_ideal_solar_cell_0.5_μm_thick_by_direct_absorption_percent": 11.1}, "structure": {"cell": {"a": 4.447, "b": 16.007, "c": 11.654}, "sites": [["Rb", "4c", 0, 0.2524, 0.25], ["Tm", "4a", 0, 0, 0], ["Mg", "4c", 0, 0.5379, 0.25], ["Te", "4c", 0, 0.9333, 0.25], ["Te", "8f", 0, 0.3728, 0.5498]], "relaxed_in": "r²SCAN+rVV10", "starting_structure": "a calculated one from the Alexandria database"}, "ground_state": {"method": "r²SCAN+rVV10", "program": "our DFT code", "energy_above_hull_meV_per_atom": 7, "magnetic_order_without_4f_moments": "none"}, "notes_on_the_results": {"notes": ["Every transition is moved up by 0.35 eV, which makes the least direct gap 2.47 eV, as in HSE06. The band gap in HSE06 is 2.38 eV, and without phonons nothing is absorbed between the two.", "The transition across r²SCAN+rVV10's least direct gap, at the zone-boundary point k = (0, 1, 0), is forbidden or nearly so: its Kane energy 2|p|²/m is under 0.01 eV. The first transition at that point whose mean Kane energy is 1 eV or more lies 0.06 eV higher.", "Some polarisation reaches 1 per μm at 2.51 eV, and at 3.13 eV all of them do, a spread of 0.61 eV. By axis, it is first reached at 2.51 eV along a, 2.79 eV along b and 3.13 eV along c.", "Up to 9 eV, the mean ε₂, smoothed by 0.1 eV, has peaks of 8.5 at 3.9 eV, 9.8 at 5.6 eV and 9.3 at 6.3 eV.", "The mean index rises by 0.3294 from 656 to 486 nm, for an Abbe number of 5.1, which doesn't count, since the crystal absorbs at or near those wavelengths.", "Sunlight (AM1.5G) offers 7.7 mA/cm² above the band gap of 2.38 eV, of which a film 500 nm thick on a mirror, with no reflection at its front, absorbs 5.8 by direct transitions. With only the radiative loss of a perfect absorber with that gap, a film's efficiency would be 11.1%.", "Spin–orbit coupling, which is left out, narrows the least direct gap by an estimated 0.26 eV, and may move the onsets by as much.", "The remaining notes are on the crystal's structure and ground state.", "The ground state's band edges weren't searched for again with spin–orbit coupling, so its gap with that may be too wide."]}, "run_times": {"this_property": ["Our DFT code, HSE06 single point with band energies (12 atoms, 24 k-points, bands at 3 k-points): 3.4 min on 16 vCPUs (Intel Xeon).", "Our DFT code, r²SCAN+rVV10 single point with independent-particle optics (12 atoms, 40 k-points, 20-point k-mesh for the optics, 159 bands, k·p interpolation between the k-points): 2.1 min on 4 vCPUs (Intel Xeon).", "Our DFT code, r²SCAN+rVV10 single point with independent-particle optics (12 atoms, 40 k-points, 1 k-point for the optics, 35 empty bands): 52 s on 4 vCPUs (Intel Xeon).", "Together these used 66 vCPU-minutes."]}}